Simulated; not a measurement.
{"formula": "SrCuNpSe4", "space_group": "P2_1/m", "property": "magnetic ground state among collinear orders", "method": {"name": "r²SCAN", "program": "dft", "known_error": "On compounds of Ce, Yb and the actinides in our tests, it told rightly whether a magnet has a net moment or is an antiferromagnet in 29 of 41, and gave moments to 30 of 43 that have no magnetic order."}, "notes": ["The moments are spins alone, and a site's is that within a sphere whose radius is about 0.4 of its atom's shortest bond.", "A label such as Se1 counts that element's sites, in the structure's order.", "The values with spin–orbit coupling rest on a further run, with no atom moved and the spins started along c. All the others leave it out. A small change in an actinide's spin doesn't show that the coupling matters little.", "The polarisation is averaged over about 0.1 eV.", "A partly filled 5f shell has several states in r²SCAN, and a calculation can end in one that is up to 0.1 eV per atom above the lowest, with another gap and another ranking of the magnetic orders.", "The moments on neptunium are the spins alone, without the orbital moment, which opposes the spin and is usually as large or larger. The real moments on neptunium, and their order, may be quite different, or they may vanish.", "r²SCAN puts the filled 5f levels of neptunium too high and the empty ones too low, which can close a gap, and then makes its magnetic order and spin polarisation unreliable.", "r²SCAN can give a metal moments that are too large, or that the real one lacks, and can choose the wrong order."], "caution": "Some of these results are doubtful; see the notes after them.", "values": {"magnetic_order": "ferromagnetic", "kind_of_order_is_decided_in_this_method": false, "net_moment_μB_per_formula_unit": 3.44, "magnetisation_T": 0.23, "site_moments_μB": {"Cu": -0.07, "Np": 3.5, "Se1": -0.08, "Se2": -0.05, "Se3": -0.03}, "spin_polarisation_at_fermi_level_percent": 79, "with_spin_orbit": {"sizes_of_spin_moments_μB": {"Np": 3.29}, "net_spin_moment_μB_per_formula_unit": 3.1}, "without_it_on_the_same_k_points": {"sizes_of_spin_moments_μB": {"Np": 3.48}, "net_spin_moment_μB_per_formula_unit": 3.2}, "list_of_orders_from_another_structure_or_filling": [{"order": "spins opposed in half of the Np–Np pairs at 4.66 Å, half at 4.77 Å, all at 5.78 Å and half at 7.86 Å", "energy_meV_per_magnetic_atom": -42}, {"order": "parallel spins", "energy_meV_per_magnetic_atom": 0}, {"order": "spins opposed in none of the Np–Np pairs at 4.66 Å, none at 4.77 Å, none at 5.78 Å and all at 7.86 Å", "energy_meV_per_magnetic_atom": 0.2}, {"order": "spins opposed in none of the Np–Np pairs at 4.66 Å, all at 4.77 Å, none at 5.78 Å and all at 7.86 Å", "energy_meV_per_magnetic_atom": 2.7}]}, "structure": {"cell": {"a": 7.213, "b": 5.771, "c": 8.681, "beta": 106.97}, "sites": [["Sr", "2e", 0.2325, 0.25, 0.435], ["Cu", "2e", 0.7538, 0.25, 0.814], ["Np", "2e", 0.2272, 0.25, 0.9348], ["Se", "2e", 0.9194, 0.25, 0.093], ["Se", "2e", 0.9354, 0.25, 0.6279], ["Se", "4f", 0.4848, 0.5101, 0.7658]], "relaxed_in": "r²SCAN", "starting_structure": "a calculated one from the Alexandria database"}, "ground_state": {"method": "r²SCAN", "program": "dft", "energy_above_hull_meV_per_atom": 21}, "notes_on_the_results": {"notes": ["By their coarse meshes of k-points, the list's energies can be several meV off.", "The magnetic order is undecided, since an order that lay near or below parallel spins in rougher runs has no final run on this structure. The values are for the lowest that has one. The pairs that Se bridges at over 140° are Np–Se–Np at 5.77 Å (141°).", "This is the lowest state found from ten collinear starts. The list's distances and energies, per Np, are from rougher runs with fewer k-points, on the structure to which parallel spins first relaxed. With the two compared states relaxed and with the full k-points, the best other state lies 19.7 meV per Np higher. The list leaves out further states, from +4.0 up.", "Parallel spins gain 55 meV per Np by a distortion that changes the crystal's symmetry, to which an opposed order led. Much of that gain may come from another filling of the f orbitals, and not from the atoms' moves.", "A distortion to a lower symmetry strains the crystal by up to 0.3% and shifts atoms by up to 0.03 Å, which is averaged out in the structure that is given. Before that averaging, Np has 8 Se at 2.87 to 3.14 Å.", "Another order, which lay 0.2 meV per Np above parallel spins in the rougher runs, has no final run on this state's structure. So their lead may be smaller.", "The list is from before parallel spins gained 55 meV per Np, so its differences hold much of that gain, and aren't couplings of the spins."]}}